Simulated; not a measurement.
{"formula": "HfO2", "space_group": "Pca2_1", "property": "point defect", "of": {"defect": "interstitial Pd"}, "method": {"name": "HSE06 supercell at one k-point, with the atoms relaxed from where r²SCAN left them after a search in PBEsol, and corrected for its size, with r²SCAN's changes of energy in a larger supercell of 192 atoms", "program": "VASP 6.6.1, with our DFT code for the band gap and the permittivities, and pydefect 0.10.1 for the correction", "known_error": "Twelve levels of V to Ni in five semiconductors, none an oxide or halide, lay 0.2 eV too near the valence band on average and up to 0.75; those tests had no larger supercell, no relaxation in the hybrid and no 4d or 5d guest. This method failed a later check on impurities of many sorts, though it would have passed without the cases in Ge. It missed 11 of 52 measured levels, and we allowed at most a fifth. With each missed one put at a band edge, it was off by 17% of the gap on average, and a guess of mid-gap by 24%. That leaves out 54 more, which it hadn't settled or hadn't been run for. Of the 33 in hosts other than Ge it missed 2, and was off by 9%, against that guess's 24%."}, "notes": ["Charges from +4 to −4 were calculated, in a supercell of 96 atoms whose images lie 10.5 Å apart. There, at one mean-value k-point, away from Γ, VASP relaxed 40 defect structures with PBEsol, and then, with r²SCAN, the best at each charge that the defect held. A relaxation stops, often at its first step in the second functional, once it is predicted to gain under 4 meV more in the first or 8 meV in the second, and that gain is counted. One that runs out of steps may have up to 50 meV left. The size correction (after Kumagai and Oba) uses a static permittivity of 19 to 24 by axis.", "No charge more positive than +4 was calculated, though it may reach one, so a level may be missing. Each charge's spin was chosen at a k-point that splits degenerate levels, and in PBEsol unless another came close there, so a higher one may be the true one. Only its likeliest places were calculated, so a lower one may have been missed. Only the nearest neighbours are listed, so longer bonds may be left out.", "The remaining notes are on the crystal's structure and ground state.", "The gap in r²SCAN is typically 20 to 30% too narrow, by our tests."], "caution": "Some of these results are doubtful; see the notes after them.", "structure": {"cell": {"a": 5.247, "b": 5.031, "c": 5.06}, "sites": [["Hf", "4a", 0.0325, 0.233, 0], ["O", "4a", 0.133, 0.43, 0.3602], ["O", "4a", 0.2321, 0.9611, 0.7499]], "relaxed_in": "r²SCAN", "starting_structure": "a calculated one from the Materials Project"}, "values": {"host_band_gap_eV": 6.08, "stable_charges": [4, 2, 1, 0, -2, -3, -4], "further_charges_may_be_stable": true, "transition_levels": [{"charges": "+4/+2", "above_valence_band_eV": 1.1, "below_conduction_band_eV": 4.98}, {"charges": "+2/+1", "above_valence_band_eV": 2.46, "below_conduction_band_eV": 3.62}, {"charges": "+1/0", "above_valence_band_eV": 2.93, "below_conduction_band_eV": 3.16}, {"charges": "0/-2", "above_valence_band_eV": 4.88, "below_conduction_band_eV": 1.21}, {"charges": "-2/-3", "above_valence_band_eV": 5.33, "below_conduction_band_eV": 0.75}, {"charges": "-3/-4", "above_valence_band_eV": 5.8, "below_conduction_band_eV": 0.29}], "capture_of_a_carrier": {"charge_before": 1, "captures": "electron", "zero_phonon_line_eV": 3.16, "relaxation_energy_eV": 1.42, "mean_phonon_energy_meV": 59, "huang_rhys_factor": null, "classical_barrier_to_nonradiative_capture_eV": 0.53, "emission_peak_if_radiative_eV": 1.74, "emission_width_at_300_K_eV": 0.76}}, "ground_state": {"method": "r²SCAN", "program": "our DFT code", "energy_above_hull_meV_per_atom": 20, "magnetic_order": "none"}, "notes_on_the_results": {"notes": ["VASP then relaxed the perfect cell and nine of the defect's structures in HSE06, on the same lattice. The perfect cell's atoms moved by up to 0.01 Å, which gained 0.02 eV, and the defect's structures were given the same moves beforehand. The valence-band top is the perfect cell's highest level, moved by r²SCAN's step from its k-point to the true top, and the gap of 6.1 eV is HSE06's by our DFT code. These values leave out spin–orbit coupling, which narrows the ground state's gap by 0.05 eV.", "With r²SCAN, VASP also relaxed the states that are stable or nearly so in a larger supercell, of 192 atoms whose images lie 14.3 Å apart, and corrected them likewise. That changed their energies by +0.70 eV at +4, +0.35 eV at +3, +0.01 eV at +2, −0.05 eV at +1, −0.05 eV at 0, −0.11 eV at −1, −0.13 eV at −2, −0.16 eV at −3 and −0.34 eV at −4. HSE06 wasn't run in that cell, and its energies at those charges are given the same changes. A still larger cell might move a level by up to as much again, either way.", "As the Fermi level rises through the gap, the defect's charge goes from +4 to +2, then +1, then 0, then −2, then −3, then −4. (+4/+2) lies 1.10 eV above the valence-band top and 4.98 eV below the conduction-band bottom. It takes more than one electron at once, but there the charge +3 lies 0.04 eV higher, so near that a negative U isn't shown. (+2/+1) lies 2.46 eV above the valence-band top and 3.62 eV below the conduction-band bottom. (+1/0) lies 2.93 eV above the valence-band top and 3.16 eV below the conduction-band bottom. (0/−2) lies 4.88 eV above the valence-band top and 1.21 eV below the conduction-band bottom. It takes more than one electron at once (negative U), and there the charge −1 lies 0.12 eV higher. (−2/−3) lies 5.33 eV above the valence-band top and 0.75 eV below the conduction-band bottom. (−3/−4) lies 5.80 eV above the valence-band top and 0.29 eV below the conduction-band bottom.", "Counting from the valence-band top, the study from r²SCAN's energies, in the same gap, has (+4/+2) at 1.20 eV; (+2/+1) at 2.46 eV; (+1/0) at 2.78 eV; (0/−2) at 4.74 eV; (−2/−3) at 5.22 eV; (−3/−4) at 5.75 eV.", "At a charge of +2, it has 4 O at 1.94 to 2.02 Å. At a charge of +1, with one unpaired electron and 62% of the atoms' spin on one Pd, it has 5 O at 2.04 to 2.37 Å. At a charge of 0, it has 4 O at 2.15 to 2.29 Å and 3 Hf at 2.44 to 2.55 Å, and one O atom has moved 0.8 Å away from it. At a charge of +4, it has 6 O at 1.94 to 1.99 Å, and 4 O atoms have moved 0.6 to 0.8 Å off their sites. At a charge of −2, it has 6 O at 2.22 to 2.66 Å and 4 Hf at 2.41 to 2.66 Å, and one O atom has moved 1.3 Å away from it.", "The defect's own relaxation in HSE06 gained 0.05 eV at +4, 0.04 eV at +3, 0.03 eV at +2, 0.02 eV at +1, 0.01 eV at 0, 0.02 eV at −1, 0.02 eV at −2, 0.04 eV at −3 and 0.03 eV at −4.", "At a charge of +1 the defect can capture an electron from the conduction-band bottom, which frees 3.16 eV. The atoms then move, by 9.0 amu^½ Å in mass-weighted distance, and give 1.42 eV to phonons, so the emission peaks at 1.74 eV. Of that relaxation, 0.32 eV is the correction for the cell's size, mostly for the ions' polarisation beyond it. The motion and its forces are only those within the cell. By the forces that set off that motion, the phonons' mean energy is 59 meV, and so the Huang–Rhys factor is 24. That makes the band 0.68 eV wide at half its height in the cold, and 0.76 eV at 300 K. The two states' parabolas cross 0.53 eV up, which is the classical barrier to capture without light. Any error in HSE06's gap passes into these energies. Stiff modes rule the phonons' mean energy, and far softer ones the atoms' motion, so that Huang–Rhys factor can't be trusted. This isn't the light of a transition within Pd's own d or f shells, which wasn't calculated. In our one test, HSE06 put the emission of C in GaN 0.6 eV too low.", "Where Pd has a partly filled d or f shell, its levels are less sure, since its starting structures and spins come from semilocal functionals, and a hybrid too can misplace such a shell. That near the conduction-band bottom, and at so high a charge, (−3/−4) may not lie in the gap at all, given the error of the correction for the cell's size.", "In the study in r²SCAN, the last electron at a charge of −4 is bound hardly more deeply, if at all, than one that traps itself in the perfect crystal, which gains 0.36 eV with its self-interaction avoided. So it may belong or pass to the host, and that charge may not be stable. HSE06 often makes so wide a gap too narrow, by a few tenths of an eV or, in the widest, by over 2 eV, so levels may lie further from one edge or both than is given, and one just inside the true gap may be missed.", "The functionals r²SCAN and HSE06 agree that this defect can turn positive (a donor level) or negative (an acceptor level), and that it is stable at a charge of +4, +2, +1, 0, −2, −3 and −4. A level counts here however deep it is, and needn't dope the crystal. Further charges may be stable in each. Of the levels that can be compared, (+4/+2) differs most: r²SCAN and HSE06 put it 20% and 18% of the way up their gaps, and differ by 2% of the gap. These results aren't independent: the hybrid starts from r²SCAN's structures and spins and tries no other charge, and r²SCAN takes HSE06's band edges. The defect wasn't calculated in DD-RSH-CAM.", "Across a series of dopants between the atoms in this crystal, r²SCAN and HSE06 mostly agree on the trend of the levels that both give as values. Among 16 dopants, 75 pairs of those levels have the same charges and lie at least 5% of the gap apart in some functional, and both put 74 of these pairs in the same order. That leaves out any level that one of them doesn't settle, on which they may agree less. On whether a dopant can turn positive, negative, both or neither anywhere in the gap, they agree for 17 of the 17 whose stable charges both give. DD-RSH-CAM has too few of those levels to be compared.", "The remaining notes are on the crystal's structure and ground state.", "The crystal lies 20 meV per atom above another structure of this formula, a measured one (COD 1528988) in space group P2_1/c."]}, "run_times": {"this_property": ["Our DFT code, r²SCAN single point (12 atoms, 96 k-points): 13 s on 4 vCPUs (AMD EPYC).", "Our DFT code, HSE06 single point with band energies (12 atoms, 36 k-points, bands at 10 k-points): 60 s on 16 vCPUs (AMD EPYC).", "Our DFT code, r²SCAN single point with band energies (12 atoms, 128 k-points, bands at 4 k-points): 17 s on 4 vCPUs (AMD EPYC).", "Our DFT code, r²SCAN DFPT Γ-point phonons, permittivity and Born charges with their ground state (12 atoms, 96 k-points, further k-points of its own for the field's response): 32 s on 16 vCPUs (AMD EPYC).", "pydefect, finite-size charge corrections, 59 runs: 2 to 3 s each on 4 vCPUs, summing to 2.1 min.", "Its runs, timed or not, include those on the perfect crystal, and the semilocal search for the defect's structures."]}}